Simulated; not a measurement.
{"step": "SiH4* → SiH3* + H*", "face": "δ-Ni₂Si(100)", "about": "Part of a network of reactions for the thermal atomic layer deposition of Ni2Si on itself. The slab was cut from the crystal at rev-vdW-DF2's lattice (a = 5.016, b = 3.715, c = 7.040 Å), and is 6.9 Å thick, with its lowest 44% of atoms held and Ni outermost. In rev-vdW-DF2 it had the lowest surface energy, by only 1 to 3%, of 57 endings of 9 low-index faces that aren't polar, each in its smallest cell, at chemical potentials midway between those of the film's equilibria with its two neighbouring solids. In rev-vdW-DF2's tests of this slab with Cl, CO and an adatom, a finer k-mesh than the energies' moved an energy of adsorption by up to 0.007 eV (0.5%), a wider cell (where the site was the same) by 0.009 eV (0.7%), and more held layers by 0.07 eV (5.0%), where the percentages are of those energies' mean size. The film is taken to be this form of the crystal, though it may grow in another, or be amorphous.", "method": "Plane-wave PAW DFT in our DFT code. rev-vdW-DF2 made the structures and vibrations, from starts that learned potentials proposed, and r²SCAN+rVV10, optB88-vdW and RPBE are single points on those structures. optB88-vdW is close kin to rev-vdW-DF2, so their agreement shows little, and RPBE has no dispersion, so it binds large fragments too weakly. A star marks what is adsorbed. Each fragment is alone in its cell on a clean face, where a film that grows is crowded and rough. Energies are electronic, with no zero-point energy unless they say so. The slab is Ni48Si24, with its lowest 32 atoms held, in a cell of 1.05 nm² by 22.5 Å, with a dipole correction. Its k-mesh is 2×2 shifted for structures and 3×3 for energies, which are extrapolated from a Gaussian smearing of 0.2 eV. Each energy had a search for lower electronic states. rev-vdW-DF2's also tested for a magnet, and the other methods have spin only where it found one. Wavenumbers are with the slab held still, so by the reduced mass the stretch of a bond to one of its atoms is too low, by up to about half where that atom is much the lighter. Reactants and products are each at their lowest found, and apart, from runs that aren't among those timed here. For a metal complex that any cycle doses, a whole silane, H2, O2, O3 and N2O, that is only among the forms in which it lands from the gas. Free molecules and solids were relaxed in rev-vdW-DF2 too, in cells and meshes of their own, and each method has one cutoff for them and the slab. Atoms count as bonded within 1.22 times the sum of their covalent radii plus 0.1 Å, and hollows of different stacking aren't told apart.", "search": "The learned potential PET-MAD began 18 scans and 40 guesses with the bonds half made, and refined the lowest, which it also tried at 24 other places. Another learned potential climbed from 32 copies of the lowest tops. DFT tried 3 of the lowest paths, and a lower one may exist. Moves between sites and conformers are taken to be faster than the step. One calculator jumped between all these structures, which is the likely cause of any warning on its trajectory's energy.", "known_errors": ["Against 15 barriers of small molecules on Ru, Rh, Ir and NiAl, derived from measurements (three are those of functionals that match molecular beams, one of them RPBE), the mean absolute error was 0.41 eV (46% of the mean size) in rev-vdW-DF2, 0.50 (55%) in r²SCAN+rVV10, 0.35 (39%) in optB88-vdW and 0.16 (18%) in RPBE. On average rev-vdW-DF2 put the 7 from the gas 0.56 eV (77%) too low, the 5 splittings on the surface 0.29 eV (31%) too low and the 3 recombinations 0.28 eV (22%) too high. In rev-vdW-DF2, 29 differences between them of over 0.2 eV (0.87 on average) were 58% off, and 86% had the right sign. So rev-vdW-DF2 missed our pass mark (0.2 eV and 25%, with differences under 50% off and 85% right in sign). RPBE met it. Trends between faces are barely tested. No measured case had a halogen, a precursor or a large ligand, or was on Mo or a silicide.", "A random 162 steps were searched again on PET-MAD alone, about three times as hard and from another seed. In rev-vdW-DF2 its top was over 0.1 eV lower (about 14% of a typical barrier) in 24, and that much higher in 11. Only 10 of the lower ones were converged saddles that lead to the products, and those were at most 0.5 eV lower.", "As a test of the program alone, VASP made r²SCAN+rVV10 single points on the same structures for 1099 steps of smaller fragments without spin. Its barriers differed from our DFT code's by a mean 0.004 eV (0.6% of their mean size), and by at most 0.03."], "outcome": "The top is a saddle that was converged on DFT's forces, with a negative curvature along its mode. DFT relaxations from its two sides gave the structures before and after it. Those could stop at 0.05 eV/Å, so either may be a shelf and no true minimum.", "top_above_the_reactants_eV": {"rev-vdW-DF2": 0.1, "r²SCAN+rVV10": 0.15, "optB88-vdW": 0.09, "RPBE": 0.02, "range": "0.13 eV, of values near zero (0.06 eV without RPBE)"}, "top_above_the_free_molecule_eV": {"rev-vdW-DF2": -1.6, "r²SCAN+rVV10": -1.86, "optB88-vdW": -1.46, "RPBE": -1.08, "range": "0.78 eV, 52% of their mean size (0.40 eV without RPBE)", "signs": "agree"}, "reaction_energy_eV": {"rev-vdW-DF2": -0.44, "r²SCAN+rVV10": -0.53, "optB88-vdW": -0.3, "RPBE": -0.38, "range": "0.23 eV, 56% of their mean size (0.23 eV without RPBE)", "signs": "agree"}, "rates": {"about": "By transition-state theory, at kT/h over the highest in free energy of the top and the two sides, with no tunnelling, diffusion or count of equivalent paths. Where two fragments meet, a constant is per site, and is to be multiplied by both coverages. The adsorbate's atoms vibrate harmonically on a rigid slab, with imaginary modes and those under 50 cm⁻¹ raised to that, which understates the entropy of what is loosely bound.", "°C": [200, 300, 400], "forward": {"rev-vdW-DF2_zero_point_change_to_the_top_eV": -0.04, "rev-vdW-DF2_prefactor_over_the_top_at_300_°C_per_s": "5.9e+12", "log10_rate_constant_per_s": {"rev-vdW-DF2": [12.1, 12.2, 12.3], "r²SCAN+rVV10": [11.6, 11.9, 12.0], "optB88-vdW": [12.2, 12.3, 12.4], "RPBE": [13.0, 13.0, 13.0], "range": [1.4, 1.1, 1.0], "range_without_RPBE": [0.6, 0.4, 0.4]}}, "backward": {"rev-vdW-DF2_zero_point_change_to_the_top_eV": -0.01, "rev-vdW-DF2_prefactor_over_the_top_at_300_°C_per_s": "2.1e+13", "log10_rate_constant_per_s": {"rev-vdW-DF2": [7.6, 8.6, 9.4], "r²SCAN+rVV10": [6.2, 7.5, 8.4], "optB88-vdW": [9.2, 10.0, 10.5], "RPBE": [9.1, 9.9, 10.4], "range": [3.0, 2.5, 2.1], "range_without_RPBE": [3.0, 2.5, 2.1]}}, "from_the_gas": {"about": "Of an ideal gas that is trapped at every collision, and then either leaves or takes this step, on 15 sites a nm².", "collisions_per_site_and_s_at_10_Pa": [14000.0, 13000.0, 12000.0], "log10_chance_per_collision": {"rev-vdW-DF2": [0.0, 0.0, 0.0], "r²SCAN+rVV10": [0.0, 0.0, 0.0], "optB88-vdW": [0.0, 0.0, 0.0], "RPBE": [0.0, 0.0, 0.0], "range": [0.0, 0.0, 0.0], "range_without_RPBE": [0.0, 0.0, 0.0]}}}, "in_rev-vdW-DF2": {"apart": {"SiH4*": "Si to 2 Ni; H to 1 Ni (×2)", "H*": "H to 2 Ni", "SiH3*": "Si to 3 Ni; H to 1 Ni (×2)"}, "along_the_path": {"before": {"eV_against_the_top_on_the_structures_mesh": -0.02, "parting_Si1–H3_Å": 1.8, "bonded": "Si to 2 Ni; H to 1 Ni (×2)"}, "top": {"eV_against_the_top_on_the_structures_mesh": 0.0, "parting_Si1–H3_Å": 2.1, "bonded": "Si to 2 Ni; H to 1 Ni (×2)"}, "after": {"eV_against_the_top_on_the_structures_mesh": 0.0, "parting_Si1–H3_Å": 2.32, "bonded": "Si to 2 Ni; H to 1 Ni and 1 Si; H to 1 Ni"}}, "at_the_top": {"bonds_to_the_slab_Å": {"Si1–Ni(s)": [2.28, 2.28], "H3–Ni(s)": [1.54], "H5–Ni(s)": [1.59]}, "own_bonds_Å": {"Si1–H2": 1.49, "Si1–H4": 1.49, "Si1–H5": 1.69}, "bader_charge_e": -0.0, "bader_charges_e": {"Si1": 2.0, "H2": -0.65, "H3": -0.23, "H4": -0.65, "H5": -0.48}, "work_function_eV": {"clean": 4.95, "with_it": 4.9}, "d_band_centre_of_the_bonded_atoms_when_clean_eV": -1.48, "largest_move_of_a_slab_atom_Å": 0.39, "wavenumbers_cm-1": "310i 83 197 318 349 439 524 675 704 925 1149 1559 1707 2138 2144", "structure_Å": "Si1 0.00 0.00 1.76; H2 1.05 -0.65 2.60; H3 1.32 1.39 0.90; H4 -0.70 1.02 2.60; H5 -1.16 -1.23 1.70; Ni(s) 0.67 0.70 -0.30; Ni(s) -1.08 -1.14 0.11"}}, "run_times": ["a search for a fragment's poses with the learned potential PET-MAD (77 atoms): 276 s on 16 vCPUs (AMD EPYC).", "a search for a step's saddles with the learned potential PET-MAD (77 atoms): 528 s on 16 vCPUs (AMD EPYC).", "rev-vdW-DF2 search for a saddle and its ends in our DFT code, with the learned potential PET-MAD choosing the steps (77 atoms): 373 s on 16 vCPUs (AMD EPYC).", "rev-vdW-DF2 relaxation of a slab in our DFT code (72 atoms): 23 s on 16 vCPUs (AMD EPYC).", "rev-vdW-DF2 single point on a slab in our DFT code, with a search for lower electronic states, 3 runs (72 to 77 atoms): 21 to 200 s each on 16 vCPUs (AMD EPYC).", "r²SCAN+rVV10 single point on a slab in our DFT code, with a search for lower electronic states, 2 runs (72 to 77 atoms): 89 to 136 s each on 16 vCPUs (AMD EPYC).", "optB88-vdW single point on a slab in our DFT code, with a search for lower electronic states, 2 runs (72 to 77 atoms): 32 to 35 s each on 16 vCPUs (AMD EPYC).", "RPBE single point on a slab in our DFT code, with a search for lower electronic states, 2 runs (72 to 77 atoms): 26 to 37 s each on 16 vCPUs (AMD EPYC).", "searches for saddles and their ends with a learned potential, and not DFT (77 atoms): 30 s on one shared H100.", "rev-vdW-DF2 force constants of an adsorbate by finite differences in our DFT code (77 atoms): 368 s on 16 vCPUs (AMD EPYC)."]}